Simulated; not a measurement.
{"material": "ZrO2 with Ge on 6.25% of the cation sites and uncompensated vacancies on 3.12% of the O sites, stress-free", "series": ["ZrO2 with 2 Ge on cation sites and n uncompensated anion vacancies, in a cell of 32 formula units, stress-free: the number n changes", "Fluorite oxides with 2 Ge on cation sites and 2 uncompensated anion vacancies, in a cell of 32 formula units, stress-free: the host changes", "ZrO2 with 2 X on cation sites and 2 uncompensated anion vacancies, in a cell of 32 formula units, stress-free: the element X changes", "ZrO2 with n Ge on cation sites and 2 uncompensated anion vacancies, in a cell of 32 formula units, stress-free: the number n changes"], "method": "Plane-wave PAW DFT in our DFT code, with static nuclei, in a neutral periodic cell of 32 formula units, Zr30Ge2O62. Structures were searched with the learned potential PET-MAD, which also proposed the steps, and relaxed on r²SCAN+rVV10's forces at the k-point (¼, ¼, ¼). Values in r²SCAN, PBEsol and LDA are each relaxed again in that functional, on its own lattice, and HSE06's are single points on the r²SCAN+rVV10 structures. Energies, gaps and charges are taken on four k-points that include Γ, after a search for lower electronic states, which also tries spin in the main method, and in the others if the gap is narrow. A gap is between the last filled and the first empty level there, a defect's included. The smooth cutoff is centred at 570 eV, or 510 eV in HSE06. The cell's edges are free and its angles held, but for the monoclinic phase's own. The polar phase's long axis is a, its polar and spacer layers alternate along b, and its polar axis is c. Space groups are those of the pure oxides. Each phase was tested for a plateau by relaxing its atoms further, towards 0.001 eV/Å, and then its cell if they moved, and any fall of over 0.5 meV per formula unit was kept. The cations are in one fixed quasi-random arrangement. Coordinations are Hoppe's effective ones, with their weighted bond lengths. Uncompensated vacancies were put in one at a time, and r²SCAN+rVV10 tried each on every distinct site of each stress-free phase. The search for the tetragonal phase leans against forms in which Hf and Zr lose their eighth bond, and of two searches for a sevenfold phase, one that keeps it whole is preferred to one that half collapses. Two cells' levels are lined up by the mean electrostatic potential at their O atoms. There is no vibrational, surface or interface energy.", "known_errors": ["The checks against measurements give mean differences, for r²SCAN+rVV10 unless another method is named. Our marks were set beforehand. A value's is in brackets, and changes between compositions or stresses have to be within 50% of their size, with 80% going the right way.", "The polar phase's lattice constants, against measured ones of HfO2 with Ce, Y or Zr and of ZrO2: 0.6% off on 16 values (mark 1%). This met our marks.", "The HSE06 gap, against a film of Hf0.5Zr0.5O2: 6% too high on 1 value (mark 10%). This met our marks.", "The tetragonal phase's energy over the monoclinic's at 0 K, against the heats of that change in hot HfO2 and ZrO2: 28% too high on 2 values (mark 30%); the change is 98% off. This missed our marks.", "Whether the dopants with which one lab found a high remanent polarisation (Y, La, Sr, Ba, Nd, Sm and Er) favour polar over monoclinic HfO2, at 6.25%, more than those with a low one (Al, Ga, In, Mg, Co and Ni): 42 of 42 pairs go the right way. This met our marks. The order within either group wasn't tested.", "Which way HfO2's phases move with more Y, Sr, Ba, Mg or Ce, against experiment: 5 of 6 go the right way. This met our marks. The wrong one is Mg's.", "Other dopants weren't checked, nor the effects of vacancies or strain.", "VASP's r²SCAN+rVV10 differs by 6% on 23 energies (of 36 meV per formula unit on average).", "In undoped crystals, on 33 energies (of 47 meV per formula unit on average), the differences from the RPA are 6% for r²SCAN+rVV10, 33% for r²SCAN, 13% for PBEsol, 35% for LDA and 50% for HSE06.", "A doped cell's stress-free phases are searched twice, the second time harder. So a lower form may remain.", "Another quasi-random arrangement of the dopants changed 84 energies between phases by 24% on average, and 28 meV per formula unit at most."], "energy_over_the_polar_phase_meV_per_formula_unit": {"monoclinic (P2₁/c)": {"r²SCAN+rVV10": -16.8, "r²SCAN": -30.8, "PBEsol": -35.6, "LDA": -24.8, "HSE06": -43.3, "methods_agree_on_the_sign": "yes"}, "antipolar orthorhombic (Pbca)": {"r²SCAN+rVV10": -5.0, "r²SCAN": -0.6, "PBEsol": -5.0, "LDA": -7.9, "HSE06": 1.7, "methods_agree_on_the_sign": "too close to tell"}, "tetragonal (P4₂/nmc)": {"r²SCAN+rVV10": -16.0, "r²SCAN": -8.8, "PBEsol": -12.7, "LDA": -29.7, "HSE06": -5.9, "methods_agree_on_the_sign": "yes"}}, "lowest_of_these": {"r²SCAN+rVV10": "monoclinic or tetragonal (within 2 meV)", "r²SCAN": "monoclinic", "PBEsol": "monoclinic", "LDA": "tetragonal", "HSE06": "monoclinic"}, "changes": {"from": "ZrO2 with Ge on 6.25% of the cation sites, stress-free", "the monoclinic (P2₁/c) phase's energy over the polar phase's, in meV per formula unit": {"r²SCAN+rVV10": 11.4, "r²SCAN": 11.6, "PBEsol": 10.3, "LDA": 9.9, "HSE06": 12.5, "methods_agree_on_the_sign": "yes"}, "the antipolar orthorhombic (Pbca) phase's energy over the polar phase's, in meV per formula unit": {"r²SCAN+rVV10": -18.5, "r²SCAN": -22.5, "PBEsol": -17.7, "LDA": -14.4, "HSE06": -25.5, "methods_agree_on_the_sign": "yes"}, "the tetragonal (P4₂/nmc) phase's energy over the polar phase's, in meV per formula unit": {"r²SCAN+rVV10": 3.9, "r²SCAN": 6.1, "PBEsol": 2.8, "LDA": 3.5, "HSE06": 7.6, "methods_agree_on_the_sign": "yes"}, "the polar phase's gap, in eV": {"r²SCAN+rVV10": -1.44, "r²SCAN": -1.38, "PBEsol": -1.21, "LDA": -1.34, "HSE06": -1.83, "methods_agree_on_the_sign": "yes"}, "the polar phase's last filled and first empty levels, in eV": {"HSE06": [1.42, -0.41]}}, "phases": {"polar orthorhombic (Pca2₁)": {"search": "The last vacancy had 63 distinct sites, and r²SCAN+rVV10 refined 6.", "r²SCAN+rVV10": {"a_b_c_A": [5.287, 5.049, 5.109], "volume_per_cation_site_A3": 34.1, "by_element": {"Ge": {"coordination": 2.7, "bond_A": 1.943, "bader_charge_e": 1.34}, "Zr": {"coordination": 6.5, "bond_A": 2.138, "bader_charge_e": 2.68}, "O": {"coordination": 3.3, "bond_A": 2.13, "bader_charge_e": -1.34}}, "mean_anion_shifts_from_fluorite_A": {"tetragonal_along_a": 0.353, "polar_along_c": 0.236, "antipolar_along_c": 0.279}, "rms_shift_from_the_pure_phase_A": 0.16}, "r²SCAN": {"a_b_c_A": [5.306, 5.063, 5.126]}, "PBEsol": {"a_b_c_A": [5.269, 5.04, 5.097]}, "LDA": {"a_b_c_A": [5.221, 5.003, 5.052]}, "gap_eV": {"r²SCAN+rVV10": 2.87, "r²SCAN": 2.96, "PBEsol": 2.45, "LDA": 2.33, "HSE06": 3.61}, "lowest_sites_found": [{"what": "anion vacancy", "bonded_sites": ["Ge", "Zr", "Zr"], "nearest_dopant_A": 2.0, "nearest_vacancy_A": 7.0}, {"what": "anion vacancy", "bonded_sites": ["Ge", "Zr", "Zr"], "nearest_dopant_A": 2.0, "nearest_vacancy_A": 7.0}]}, "monoclinic (P2₁/c)": {"search": "The last vacancy had 63 distinct sites, and r²SCAN+rVV10 refined 6.", "r²SCAN+rVV10": {"a_b_c_A": [5.323, 5.136, 5.207], "angles_deg": [90.0, 90.0, 98.6], "volume_per_cation_site_A3": 35.18, "by_element": {"Ge": {"coordination": 3.0, "bond_A": 1.962, "bader_charge_e": 1.37}, "Zr": {"coordination": 6.6, "bond_A": 2.136, "bader_charge_e": 2.68}, "O": {"coordination": 3.3, "bond_A": 2.131, "bader_charge_e": -1.34}}}, "r²SCAN": {"a_b_c_A": [5.348, 5.155, 5.211], "angles_deg": [90.0, 90.0, 98.7]}, "PBEsol": {"a_b_c_A": [5.314, 5.131, 5.196], "angles_deg": [90.0, 90.0, 99.0]}, "LDA": {"a_b_c_A": [5.265, 5.091, 5.162], "angles_deg": [90.0, 90.0, 99.0]}, "gap_eV": {"r²SCAN+rVV10": 2.54, "r²SCAN": 2.56, "PBEsol": 2.17, "LDA": 2.12, "HSE06": 3.22}, "last_filled_and_first_empty_levels'_shifts_from_the_polar_phase_eV": {"HSE06": [0.24, -0.14]}, "lowest_sites_found": [{"what": "anion vacancy", "bonded_sites": ["Ge", "Zr", "Zr"], "nearest_dopant_A": 2.1, "nearest_vacancy_A": 4.8}, {"what": "anion vacancy", "bonded_sites": ["Ge", "Zr", "Zr"], "nearest_dopant_A": 2.0, "nearest_vacancy_A": 4.8}]}, "antipolar orthorhombic (Pbca)": {"search": "The last vacancy had 63 distinct sites, and r²SCAN+rVV10 refined 6.", "r²SCAN+rVV10": {"a_b_c_A": [5.272, 5.022, 5.107], "volume_per_cation_site_A3": 33.8, "by_element": {"Ge": {"coordination": 3.1, "bond_A": 1.991, "bader_charge_e": 1.36}, "Zr": {"coordination": 6.7, "bond_A": 2.143, "bader_charge_e": 2.68}, "O": {"coordination": 3.3, "bond_A": 2.136, "bader_charge_e": -1.34}}}, "r²SCAN": {"a_b_c_A": [5.284, 5.037, 5.121]}, "PBEsol": {"a_b_c_A": [5.257, 5.013, 5.096]}, "LDA": {"a_b_c_A": [5.216, 4.976, 5.055]}, "gap_eV": {"r²SCAN+rVV10": 2.88, "r²SCAN": 2.92, "PBEsol": 2.51, "LDA": 2.45, "HSE06": 3.61}, "last_filled_and_first_empty_levels'_shifts_from_the_polar_phase_eV": {"HSE06": [-0.03, -0.02]}, "lowest_sites_found": [{"what": "anion vacancy", "bonded_sites": ["Ge", "Zr", "Zr"], "nearest_dopant_A": 2.0, "nearest_vacancy_A": 6.6}, {"what": "anion vacancy", "bonded_sites": ["Ge", "Zr", "Zr"], "nearest_dopant_A": 2.0, "nearest_vacancy_A": 6.6}]}, "tetragonal (P4₂/nmc)": {"search": "The last vacancy had 63 distinct sites, and r²SCAN+rVV10 refined 6.", "r²SCAN+rVV10": {"a_b_c_A": [5.191, 5.083, 5.082], "volume_per_cation_site_A3": 33.52, "by_element": {"Ge": {"coordination": 3.1, "bond_A": 1.957, "bader_charge_e": 1.34}, "Zr": {"coordination": 6.4, "bond_A": 2.141, "bader_charge_e": 2.69}, "O": {"coordination": 3.2, "bond_A": 2.135, "bader_charge_e": -1.34}}, "rms_shift_from_the_pure_phase_A": 0.2, "share_of_Hf_and_Zr_with_eight_bonds_of_those_that_vacancies_allow": 0.98}, "r²SCAN": {"a_b_c_A": [5.215, 5.095, 5.094]}, "PBEsol": {"a_b_c_A": [5.169, 5.073, 5.071]}, "LDA": {"a_b_c_A": [5.104, 5.034, 5.035]}, "gap_eV": {"r²SCAN+rVV10": 3.02, "r²SCAN": 3.03, "PBEsol": 2.69, "LDA": 2.62, "HSE06": 3.78}, "last_filled_and_first_empty_levels'_shifts_from_the_polar_phase_eV": {"HSE06": [0.35, 0.52]}, "lowest_sites_found": [{"what": "anion vacancy", "bonded_sites": ["Ge", "Zr", "Zr", "Zr"], "nearest_dopant_A": 2.1, "nearest_vacancy_A": 5.7}, {"what": "anion vacancy", "bonded_sites": ["Ge", "Zr", "Zr", "Zr"], "nearest_dopant_A": 2.1, "nearest_vacancy_A": 5.7}]}, "non-polar orthorhombic (Pbcn)": {"not_found": "The Pbcn phase wasn't found with fewer vacancies, so there was no cell to put these in."}}, "r²SCAN+rVV10_structure_of_the_polar_phase": {"cell_A": [[10.574, 0.0, 0.0], [0.0, 10.098, 0.0], [0.0, 0.0, 10.218]], "fractional_positions": {"Ge": "0.9778 0.9639 0.0376; 0.2441 0.4921 0.2859", "Zr": "0.0186 0.0110 0.4932; 0.9894 0.2463 0.2415; 0.9845 0.2424 0.7509; 0.0199 0.5174 0.0026; 0.0157 0.5049 0.4970; 0.9880 0.7342 0.2503; 0.9919 0.7383 0.7325; 0.2357 0.0208 0.2451; 0.2300 0.0068 0.7550; 0.2561 0.2405 0.9828; 0.2682 0.2357 0.5049; 0.2341 0.5112 0.7455; 0.2651 0.7471 0.9980; 0.2687 0.7460 0.4943; 0.5140 0.0148 0.0004; 0.5177 0.0076 0.5015; 0.4993 0.2419 0.2586; 0.4858 0.2450 0.7498; 0.5083 0.5140 0.9954; 0.5174 0.5119 0.4979; 0.4840 0.7445 0.2462; 0.4830 0.7450 0.7463; 0.7385 0.0114 0.2465; 0.7374 0.0132 0.7468; 0.7660 0.2472 0.9941; 0.7709 0.2424 0.4979; 0.7343 0.5069 0.2480; 0.7368 0.5114 0.7509; 0.7518 0.7404 0.0037; 0.7668 0.7438 0.4990", "O": "0.1458 0.1659 0.1309; 0.1193 0.1513 0.3748; 0.1348 0.1407 0.6212; 0.1243 0.1604 0.8645; 0.0547 0.4184 0.1774; 0.1881 0.4106 0.4455; 0.0663 0.4132 0.6790; 0.1852 0.4200 0.9320; 0.1152 0.6767 0.1090; 0.1245 0.6315 0.3632; 0.1344 0.6468 0.6148; 0.1148 0.6480 0.8638; 0.0610 0.9252 0.1944; 0.1859 0.9116 0.4228; 0.0676 0.9096 0.6738; 0.1861 0.9097 0.9233; 0.3879 0.1378 0.1248; 0.3705 0.1076 0.3736; 0.3889 0.1090 0.6244; 0.3675 0.1064 0.8739; 0.4322 0.3433 0.4264; 0.3169 0.3398 0.6834; 0.4284 0.3459 0.9292; 0.3942 0.6285 0.1125; 0.3693 0.6086 0.3730; 0.3846 0.6071 0.6213; 0.3638 0.6120 0.8685; 0.3224 0.8595 0.1708; 0.4360 0.8429 0.4266; 0.3191 0.8441 0.6719; 0.4395 0.8490 0.9210; 0.6396 0.1455 0.1256; 0.6211 0.1415 0.3755; 0.6370 0.1480 0.6239; 0.6112 0.1463 0.8764; 0.5543 0.4125 0.1769; 0.6800 0.4055 0.4225; 0.5685 0.4138 0.6795; 0.6820 0.4165 0.9278; 0.6342 0.6431 0.1262; 0.6179 0.6456 0.3735; 0.6375 0.6449 0.6244; 0.6129 0.6482 0.8742; 0.5732 0.9098 0.1738; 0.6876 0.9097 0.4245; 0.5712 0.9099 0.6744; 0.6942 0.9153 0.9289; 0.8896 0.1065 0.1149; 0.8698 0.1058 0.3691; 0.8872 0.1085 0.6185; 0.8539 0.1275 0.8609; 0.8114 0.3366 0.1793; 0.9352 0.3410 0.4247; 0.8174 0.3487 0.6699; 0.9276 0.3584 0.9214; 0.8758 0.6063 0.1242; 0.8663 0.6060 0.3727; 0.8859 0.6058 0.6220; 0.8675 0.6401 0.8744; 0.8273 0.8481 0.1680; 0.9386 0.8351 0.4329; 0.8218 0.8441 0.6809"}}, "run_times": ["one phase's search with PET-MAD, and its r²SCAN+rVV10 relaxations in our DFT code, 5 runs (96 atoms): 198 to 346 s each on 4 vCPUs (AMD EPYC).", "one phase's search with PET-MAD, and its r²SCAN+rVV10 relaxations in our DFT code, 5 runs (96 atoms): 180 to 361 s each on 8 vCPUs (AMD EPYC).", "r²SCAN+rVV10 single points in our DFT code with a vacancy on each distinct site, and relaxations with steps from PET-MAD, 8 runs (94 to 95 atoms): 963 to 2,123 s each on 8 vCPUs (AMD EPYC).", "tighter r²SCAN+rVV10 relaxations of the phases in our DFT code, 4 runs (94 atoms): 75 to 133 s each on 8 vCPUs (Intel Xeon).", "r²SCAN+rVV10 single points in our DFT code, with a search for lower electronic states and Bader charges (94 atoms): 799 s on 8 vCPUs (AMD EPYC).", "the phases, bands and saddle relaxed again in r²SCAN, in our DFT code, with steps from PET-MAD (94 atoms): 925 s on 8 vCPUs (AMD EPYC).", "tighter r²SCAN relaxations of the phases in our DFT code (94 atoms): 242 s on 8 vCPUs (Intel Xeon).", "r²SCAN single points in our DFT code, with a search for lower electronic states (94 atoms): 447 s on 8 vCPUs (Intel Xeon).", "the phases, bands and saddle relaxed again in PBEsol, in our DFT code, with steps from PET-MAD (94 atoms): 2,470 s on 8 vCPUs (Intel Xeon).", "tighter PBEsol relaxations of the phases in our DFT code (94 atoms): 399 s on 8 vCPUs (Intel Xeon).", "PBEsol single points in our DFT code, with a search for lower electronic states (94 atoms): 323 s on 8 vCPUs (Intel Xeon).", "the phases, bands and saddle relaxed again in LDA, in our DFT code, with steps from PET-MAD (94 atoms): 802 s on 8 vCPUs (AMD EPYC).", "tighter LDA relaxations of the phases in our DFT code (94 atoms): 146 s on 8 vCPUs (Intel Xeon).", "LDA single points in our DFT code, with a search for lower electronic states (94 atoms): 144 s on 8 vCPUs (Intel Xeon).", "HSE06 single points in our DFT code, with a search for lower electronic states (94 atoms): 54 s on one H100."]}